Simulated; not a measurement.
{"formula": "Rb3Sb2Br9", "space_group": "P-3m1", "property": "relaxed structure and formation energy", "method": {"name": "r²SCAN+rVV10", "program": "dft", "known_error": "On compounds with a large volume per atom in our tests, it missed measured formation enthalpies by 0.06 eV per atom and volumes by 1.7% on average. Its competing phases and elements may have used one too. Put on one zero, their energies agreed within 0.13 meV per atom in nine of ten, but about one magnetic run in fifty ended in another state."}, "notes": ["A learned potential took the relaxation's first steps, and DFT finished it. No distortion of lower symmetry was looked for, except any that an order of spins or orbitals brings, so the crystal may be unstable against one.", "The values with spin–orbit coupling rest on a further run, with no atom moved. All the others leave it out.", "The hull is built from a list of measured and predicted phases of these elements, in the same method. Most of those were relaxed by a learned potential and then loosely by DFT, which in a few left the potential's cell as it was.", "A label such as Rb1 counts that element's sites, in the structure's order.", "The formation energy is relative to bcc Rb, rhombohedral Sb and solid Br₂.", "A real form can lie above another if it is made at high pressure or temperature. DFT can also misrank two forms, as r²SCAN puts rutile above anatase, and hcp Co above bcc.", "The gap of a halide in r²SCAN+rVV10 is typically 25 to 35% too narrow, by our tests.", "With spin–orbit coupling a gap in r²SCAN+rVV10 is usually too narrow, so it needn't be nearer the real one than the gap without."], "values": {"formation_energy_eV_per_atom": -1.274, "energy_above_hull_meV_per_atom": 14, "cohesive_energy_eV_per_atom": 2.8, "band_gap_eV": 1.97, "gap_is_direct": true, "least_direct_gap_eV": 1.97, "density_g_per_cm3": 4.07, "volume_Å3_per_atom": 35.53, "magnetic_order": "none", "formation_energy_with_spin_orbit_eV_per_atom": -1.268, "band_gap_with_spin_orbit_eV": 1.86, "least_direct_gap_with_spin_orbit_eV": 1.87, "dimensions_of_bonding": 3, "is_polar": false, "nearest_neighbours_Å": {"Sb–Br": 2.66, "Rb–Br": 3.85}, "neighbours": {"Rb1": "12 Br (6 at 3.87 and 6 at 3.96 Å) [RbBr₁₂ cuboctahedron]", "Rb2": "12 Br (3 at 3.85, 6 at 3.87 and 3 at 3.90 Å) [RbBr₁₂ cuboctahedron]", "Sb": "6 Br (3 at 2.66 and 3 at 2.90 Å) [SbBr₆ octahedron, angles 84 to 94°]", "Br1": "2 Sb at 2.90 Å (180° apart) and 4 Rb (2 at 3.87 and 2 at 3.90 Å)", "Br2": "1 Sb at 2.66 Å and 4 Rb (1 at 3.85, 2 at 3.87 and 1 at 3.96 Å)"}, "lowest_mixture_of_other_formulas": [{"formula": "Rb3SbBr6", "space_group": "Pnma", "share_of_atoms": 0.571, "formation_energy_eV_per_atom": -1.505, "structure_is_by_analogy": true}, {"formula": "RbSb2Br7", "space_group": "P-1", "share_of_atoms": 0.429, "formation_energy_eV_per_atom": -0.956, "structure_is_by_analogy": true}], "energy_above_that_mixture_meV_per_atom": -5}, "measured": ["The measured optical gap is 2.48 eV, at an unstated temperature, taken here to be of the form with space group P-3m1 (quoted by Hoefler et al., Monatshefte für Chemie, 2017).", "Measured: optical gap 2.48 eV.", "Measured: volume 37.89 Å³/atom (diffraction)."], "structure": {"cell": {"a": 7.736, "c": 9.597}, "sites": [["Rb", "1a", 0, 0, 0], ["Rb", "2d", "1/3", "2/3", 0.3329], ["Sb", "2d", "1/3", "2/3", 0.8072], ["Br", "3e", 0.5, 0, 0], ["Br", "6i", 0.1658, 0.8342, 0.6582]], "relaxed_in": "r²SCAN+rVV10", "before_relaxation": {"source": "a calculated one from the Materials Project", "space_group": "P-3m1", "cell": {"a": 7.853, "c": 9.705}, "sites": [["Rb", "1a", 0, 0, 0], ["Rb", "2d", "1/3", "2/3", 0.3326], ["Sb", "2d", "1/3", "2/3", 0.8093], ["Br", "3e", 0.5, 0, 0], ["Br", "6i", 0.1687, 0.8313, 0.6597]]}}, "notes_on_the_results": {"notes": ["Through its 6 Br, Sb shares corners with 3 Sb (Sb–Br–Sb 180°). That count leaves out Rb.", "The crystal lies 14 meV per atom above another structure of this formula, one from the Materials Project in space group P2_1/c. That structure has a formation energy of −1.288 eV per atom and 35.3 Å³ per atom, and is listed with 56 atoms in its primitive cell. On its own mesh of k-points, that structure's gap is 2.4 eV in r²SCAN+rVV10. The Materials Project or the COD lists a sample in that space group.", "The relaxed crystal is itself among the listed phases, one from the Materials Project, and the Materials Project or the COD lists a sample in its space group.", "No moments survive from a start with parallel spins.", "The band gap is direct, at Γ."]}, "run_times": {"relaxation_and_ground_state": ["r²SCAN+rVV10 single point, 2 runs (14 atoms, 18 k-points): 20 s and 47 s (spin-polarised) on 4 vCPUs (Intel Xeon).", "r²SCAN+rVV10 relaxation (14 atoms, 18 k-points, 8 steps): 70 s on 4 vCPUs (Intel Xeon).", "r²SCAN+rVV10 relaxation (14 atoms, 100 k-points, 2 steps): 5 s on 16 vCPUs (AMD EPYC).", "r²SCAN+rVV10 single point with band energies (14 atoms, 18 k-points, bands at 44 k-points): 7 s on 16 vCPUs (AMD EPYC).", "r²SCAN+rVV10 single point with band energies, 2 runs (14 atoms, 18 k-points): 22 s (bands at 12 k-points) and 25 s (bands at 16 k-points) on 4 vCPUs (Intel Xeon).", "r²SCAN+rVV10+SOC single point with band energies, 2 runs (14 atoms, 18 k-points): 8 s (with a search for the band edges over many further k-points) and 15 s (bands at 10 k-points) on 16 vCPUs.", "Together these used 22 vCPU-minutes."]}}